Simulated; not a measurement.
{"formula": "BaAuIn2Ga", "space_group": "I4mm", "property": "barrier to an atom's migration", "of": {"atom": "Au", "mechanism": "vacancy", "path": "the easiest"}, "method": {"name": "a search for hops in the learned potential PET-MAD, which gave no path to be calculated in r²SCAN", "program": "UPET 0.3.1 and ASE 3.30", "known_error": "For vacancies in eight pure metals in our tests, plain r²SCAN missed measured barriers by 0.12 eV on average."}, "notes": ["Within one search, any second potential only recalculates the energies, with no atom moved, and its figures aren't given here.", "The values leave out spin–orbit coupling."], "caution": "Some of these results are doubtful; see the notes after them.", "values": {"barrier_eV": null}, "structure": {"cell": {"a": 4.685, "c": 11.765}, "sites": [["Ba", "2a", 0, 0, 0], ["Au", "2a", 0, 0, 0.3856], ["In", "4b", 0, 0.5, 0.2485], ["Ga", "2a", 0, 0, 0.605]], "relaxed_in": "r²SCAN", "starting_structure": "a guess, made by putting other elements into another crystal's structure, and relaxing or resizing it with learned potentials"}, "ground_state": {"method": "r²SCAN", "program": "dft", "energy_above_hull_meV_per_atom": 0, "magnetic_order": "none"}, "notes_on_the_results": {"notes": ["No barrier is given, since in the learned potential PET-MAD an atom of Ga leaves its own site and fills the vacancy, which is then no longer one of Au.", "The search ran in the learned potential PET-MAD, in a supercell of 45 atoms that repeats every 11.5 Å, with the crystal's lattice held. The vacancy and its saddles were then relaxed again in a cell of 270 atoms (19.9 Å), whose energies are given.", "Energies are counted from the vacancy's lowest form. The hops are one of 4.68 Å along a, with its saddle at 2.17 eV; one of 6.75 Å along ⟨111⟩, at 2.92 eV; one of 6.63 Å along ⟨110⟩, at 3.27 eV in the smaller cell. A saddle that is given only for the smaller cell couldn't be followed into the larger.", "As the potential relaxes them, without DFT, the hops that it followed to a saddle cross the crystal in the ab plane at 2.17 eV, which fails a check and may be far off. That figure doesn't count as a value. Every barrier, place, length and energy here, but the perfect crystal's, comes from structures that the learned potential relaxed and DFT didn't."]}, "run_times": {"this_property": ["The learned potential PET-MAD, relaxations and nudged elastic bands for a vacancy's hops, then single points of the smaller cell in PET-OMat (44 atoms, at least 3 paths, minima and saddles relaxed again with 269 atoms): 15 min on 16 vCPUs (AMD EPYC)."]}}